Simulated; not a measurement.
{"formula": "DyAsO", "space_group": "Imm2", "property": "relaxed structure and formation energy", "method": {"name": "r²SCAN", "program": "our DFT code", "known_error": "On compounds of trivalent lanthanides with 4f in the core in our tests, it missed measured volumes by 1.5% and five formation enthalpies by 0.1 eV per atom on average. Its competing phases and elements may have used any of our builds. Put on one zero, their energies agreed within 0.13 meV per atom in nine of ten, but about one magnetic run in fifty ended in another state."}, "notes": ["A learned potential took the relaxation's first steps, and DFT finished it. No distortion of lower symmetry was looked for, except any that an order of spins or orbitals brings, so the crystal may be unstable against one.", "The hull is built from a list of measured and predicted phases of these elements, in the same method. Most of those were relaxed by a learned potential and then loosely by DFT, which in a few left the potential's cell as it was.", "The states at the Fermi level are averaged over about 0.1 eV.", "A label such as As1 counts that element's sites, in the structure's order.", "Dy is calculated as trivalent, with its 4f electrons held in the core, so their moment and levels are left out. Its PAW file is pslibrary's, regenerated with an added f projector that was set by agreement with VASP.", "Holding 4f in the core leaves false steps in formation energy from one lanthanide to the next. In our tests against measurement, and relative to La₂O₃, the sesquioxides in plain r²SCAN are bound too weakly by 0.4 eV for each Pr, 0.25 for Nd and 0.1 for Sm, and too strongly by up to 0.1 for Tb to Er and 0.2 for Tm. Gd's and Lu's, with 4f in the valence, are 0.15 and 0.2 too weak on that scale. The steps are smaller in alloys. The energy above the hull mostly cancels these steps. A frozen 4f shell overstates the lanthanides' contraction."], "values": {"formation_energy_eV_per_atom": -2.579, "energy_above_hull_meV_per_atom": 0, "band_gap_eV": 0.0, "states_at_fermi_level_per_eV_per_atom": 0.13, "unenhanced_sommerfeld_coefficient_mJ_per_K2_per_mol_of_atoms": 0.3, "density_g_per_cm3": 7.65, "volume_Å3_per_atom": 18.32, "magnetic_order_without_4f_moments": "none", "dimensions_of_bonding": 3, "is_polar": true, "nearest_neighbours_Å": {"Dy–O": 2.25, "As–As": 2.57}, "neighbours": {"Dy": "4 O at 2.25 Å and 4 As (1 at 3.15, 1 at 3.16 and 2 at 3.17 Å) [distorted DyO₄As₄ cube]", "As1": "4 As (2 at 2.57 and 2 at 3.03 Å, the nearest two 100° apart) and 4 Dy (2 at 3.15 and 2 at 3.16 Å)", "As2": "4 As (2 at 2.57 and 2 at 3.03 Å, the nearest two 100° apart) and 4 Dy at 3.17 Å", "O": "4 Dy at 2.25 Å"}, "shortest_distances_of_other_pairs_Å": {"Dy–Dy": 3.52}, "lowest_mixture_of_other_formulas": [{"formula": "Dy2O3", "space_group": "Ia-3", "share_of_atoms": 0.556, "formation_energy_eV_per_atom": -3.911, "structure_is_from": "the Materials Project"}, {"formula": "DyAs", "space_group": "Fm-3m", "share_of_atoms": 0.222, "formation_energy_eV_per_atom": -1.82, "structure_is_from": "the Materials Project"}, {"formula": "As", "share_of_atoms": 0.222}], "energy_above_that_mixture_meV_per_atom": -2}, "structure": {"cell": {"a": 3.932, "b": 14.157, "c": 3.95}, "sites": [["Dy", "4d", 0, 0.1738, 0], ["As", "2a", 0, 0, 0.4977], ["As", "2b", 0, 0.5, 0.4151], ["O", "4d", 0, 0.2495, 0.5002]], "relaxed_in": "r²SCAN", "before_relaxation": {"source": "a guess, made by putting other elements into another crystal's structure, and relaxing or resizing it with learned potentials", "space_group": "Cm", "cell": {"a": 5.574, "b": 14.129, "c": 3.921, "beta": 134.69}, "sites": [["Dy", "4b", 0, 0.1741, 0], ["As", "2a", 0.0805, 0, 0.5986], ["As", "2a", 0.505, 0, 0.5266], ["O", "4b", 0.4995, 0.2493, 0.4993]]}}, "notes_on_the_results": {"notes": ["The crystal's relaxation began in space group Cm with 6 atoms in the primitive cell, and ended within 0.03 Å of the higher symmetry of space group Imm2.", "Through its 4 As and 4 O, Dy shares a face with 1 Dy, edges with 8 Dy, and corners with 4 Dy.", "The formation energy is relative to hcp Dy (taken without spin, though weak 5d moments would lower that metal by about 20 meV per atom in r²SCAN with 4f frozen), black As (not its usual form) and O₂ molecules.", "No other structure of this formula was found to lie lower.", "No lower state came from starting with parallel spins.", "Its electrons could fill whole bands, but these overlap the next by at least 1.22 eV."]}, "run_times": {"relaxation_and_ground_state": ["The learned potential PET-OMat, first guess at the structure, which DFT may not use (6 atoms): 6 s on 4 vCPUs (AMD EPYC).", "Our DFT code, r²SCAN single point, 5 runs (6 atoms): from 15 s (320 k-points, light settings) to 37 s (96 k-points, spin-polarised) on 4 vCPUs (Intel Xeon), summing to 2.3 min.", "Our DFT code, r²SCAN relaxation, 2 runs (6 atoms): 15 s (336 k-points, 7 steps) and 15 s (800 k-points, 5 steps) on 16 vCPUs (Intel Xeon).", "Our DFT code, r²SCAN single point with band energies (6 atoms, 392 k-points, bands at 327 k-points): 16 s on 16 vCPUs (Intel Xeon).", "Together these used 22 vCPU-minutes."]}}